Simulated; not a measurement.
{"formula": "Cr2RuSe4", "space_group": "P-1", "property": "refractive index and optical absorption", "method": {"name": "r²SCAN by independent particles, moved to HSE06's gap, without excitons, local fields, phonons or spin–orbit coupling", "program": "dft", "known_error": "We have no test on magnets, and in our tests on 54 other crystals with direct gaps over 1.2 eV, it missed the refractive index measured below the gap by 3% on average."}, "notes": ["HSE06 can open a false gap in a magnetic chalcogenide, pnictide or intermetallic compound of V, Cr, Fe, Co or Ni that is really a metal, or make a real gap far too wide: in one of our tests three times the measured one.", "The onsets share the error of HSE06's gap. In our tests on 44 magnetic insulators of 3d metals, HSE06 missed the measured gap, mostly an edge of absorption, by 0.7 eV on average, and was usually too wide.", "The remaining notes are on the crystal's structure and ground state.", "r²SCAN can choose the wrong magnetic order, or give one to a crystal that really has none."], "caution": "Some of these results are doubtful; see the notes after them.", "values": {"refractive_index_at_long_wavelengths": 4.02, "electronic_permittivity": 16.1, "refractive_index_at_589_nm": 3.75, "refractive_index_at_589_nm_by_polarisation": {"at 6° from b": 3.57, "at 26° from a": 3.65, "at 29° from c": 4.03}, "birefringence_at_long_wavelengths": 0.563, "birefringence_at_589_nm": 0.46, "abbe_number": null, "onset_of_direct_absorption_at_1_per_μm_eV": 0.86, "onset_above_band_gap_eV": 0.2, "onset_of_direct_absorption_at_10_per_μm_eV": 1.22, "direct_absorption_at_589_nm_per_μm": 29, "efficiency_of_an_ideal_solar_cell_0.5_μm_thick_by_direct_absorption_percent": 18.5}, "structure": {"cell": {"a": 6.679, "b": 6.687, "c": 6.516, "alpha": 93.64, "beta": 93.17, "gamma": 93.17}, "sites": [["Cr", "2i", 0.0915, 0.2827, 0.4469], ["Cr", "2i", 0.2836, 0.9556, 0.5979], ["Ru", "2i", 0.0484, 0.9141, 0.2468], ["Se", "2i", 0.1219, 0.7837, 0.8764], ["Se", "2i", 0.2279, 0.6325, 0.3863], ["Se", "2i", 0.2774, 0.2817, 0.7811], ["Se", "2i", 0.368, 0.1268, 0.2759]], "relaxed_in": "r²SCAN", "starting_structure": "a guess, made by putting other elements into another crystal's structure, and relaxing or resizing it with learned potentials"}, "ground_state": {"method": "r²SCAN", "program": "dft", "energy_above_hull_meV_per_atom": 106, "magnetic_order": "antiferromagnetic"}, "notes_on_the_results": {"notes": ["Every transition is moved up by 0.53 eV, which makes the least direct gap 0.86 eV, as in HSE06. The band gap in HSE06 is 0.66 eV, and without phonons nothing is absorbed between the two.", "The transition across r²SCAN's least direct gap is weak: its Kane energy 2|p|²/m is 0.14 eV, as a mean over polarisations. The first transition at that point whose mean Kane energy is 1 eV or more lies 2.00 eV higher.", "Some polarisation reaches 1 per μm at 0.86 eV, and at 1.07 eV all of them do, a spread of 0.21 eV. The first polarisation lies at 14° from c and the last at 40° from a, 80° apart.", "Up to 8 eV, the mean ε₂, smoothed, has a peak of 17 at 3.2 eV.", "Light of 589 nm lies above the direct gap, so the index there is the real part of a complex one, which we haven't tested and which can change fast with the wavelength. The mean index doesn't rise from 656 nm to 486, where it is 3.91 and 3.90, so it has no Abbe number.", "Sunlight (AM1.5G) offers 61.1 mA/cm² above the band gap of 0.66 eV, of which a film 500 nm thick on a mirror, with no reflection at its front, absorbs 52.1 by direct transitions. With only the radiative loss of a perfect absorber with that gap, a film's efficiency would be 18.5%. That is as uncertain as the absorption near the edge.", "The shift exceeds the gap that it corrects, so the strength of the absorption near the edge is uncertain. Where that absorption is strong, the index is uncertain too, even at long wavelengths. In a magnet one shift for all transitions is crude, and those within an ion's own shell, which colour many such crystals, are missing.", "The remaining notes are on the crystal's structure and ground state.", "Calculated moments can open a gap as narrow as this crystal's in one that is really a metal, as r²SCAN's do in TaSe₂, though a real gap may also be wider."]}, "run_times": {"this_property": ["HSE06 single point with band energies, 2 runs (28 atoms, 18 k-points, spin-polarised): 1.8 min (bands at 7 k-points) and 2.0 min (bands at 8 k-points) on 32 vCPUs (AMD EPYC).", "PBEsol+U single point, 6 runs (28 atoms, 6 k-points, spin-polarised): 18 to 26 s each on 4 vCPUs (AMD EPYC), summing to 2.3 min.", "PBEsol+U search for the lowest filling of the orbitals (28 atoms, 6 k-points, spin-polarised, light settings): 2.4 min on 16 vCPUs (AMD EPYC).", "HSE06 single point with band energies (28 atoms, 18 k-points, bands at 8 k-points, spin-polarised): 21 min on 32 vCPUs (AMD EPYC).", "r²SCAN single point with independent-particle optics, 2 runs (28 atoms, 64 k-points, spin-polarised): 2.1 min (1 k-point for the optics, 94 empty bands) and 85 min (170 empty bands) on 16 vCPUs (AMD EPYC).", "Together these used 37 vCPU-hours."]}}